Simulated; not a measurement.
{"formula": "Hf2In2C", "space_group": "R-3m", "property": "relaxed structure and formation energy", "method": {"name": "r²SCAN", "program": "dft", "known_error": "On alloys and other crystals with few anions or none in our tests, it missed measured formation enthalpies by 0.05 eV per atom and volumes by 1.5% on average. Its competing phases and elements may have used any of our builds. Put on one zero, their energies agreed within 0.13 meV per atom in nine of ten, but about one magnetic run in fifty ended in another state."}, "notes": ["A learned potential took the relaxation's first steps, and DFT finished it. No distortion of lower symmetry was looked for, except any that an order of spins or orbitals brings, so the crystal may be unstable against one.", "The values with spin–orbit coupling rest on a further run, with no atom moved. All the others leave it out.", "The hull is built from a list of measured and predicted phases of these elements, in the same method. Most of those were relaxed by a learned potential and then loosely by DFT, which in a few left the potential's cell as it was.", "In our tests the cohesive energies of 22 transition metals missed by 0.4 eV per atom on average, and a compound carries its elements' errors in proportion.", "The states at the Fermi level are averaged over about 0.1 eV.", "Our list of phases has no other structure of this formula, so none was compared."], "structure": {"cell": {"a": 3.331, "c": 30.341}, "sites": [["Hf", "6c", 0, 0, 0.2935], ["In", "6c", 0, 0, 0.4539], ["C", "3a", 0, 0, 0]], "relaxed_in": "r²SCAN", "before_relaxation": {"source": "a calculated one from the Alexandria database", "space_group": "R-3m", "cell": {"a": 3.344, "c": 30.629}, "sites": [["Hf", "6c", 0, 0, 0.294], ["In", "6c", 0, 0, 0.4536], ["C", "3a", 0, 0, 0]]}}, "values": {"formation_energy_eV_per_atom": -0.622, "energy_above_hull_meV_per_atom": 34, "cohesive_energy_eV_per_atom": 5.65, "band_gap_eV": 0.0, "states_at_fermi_level_per_eV_per_atom": 0.33, "unenhanced_sommerfeld_coefficient_mJ_per_K2_per_mol_of_atoms": 0.78, "density_g_per_cm3": 10.23, "volume_Å3_per_atom": 19.44, "magnetic_order": "none", "formation_energy_with_spin_orbit_eV_per_atom": -0.626, "band_gap_with_spin_orbit_eV": 0.0, "states_at_fermi_level_with_spin_orbit_per_eV_per_atom": 0.33, "dimensions_of_bonding": 3, "is_polar": false, "nearest_neighbours_Å": {"Hf–C": 2.27, "In–In": 2.8}, "neighbours": {"Hf": "3 C at 2.27 Å, 9 Hf (3 at 3.09 and 6 at 3.33 Å) and 3 In at 3.11 Å", "In": "7 In (1 at 2.80 and 6 at 3.33 Å) and 3 Hf at 3.11 Å", "C": "6 Hf at 2.27 Å [CHf₆ octahedron, angles 86 to 94°]"}, "lowest_mixture_of_other_formulas": [{"formula": "Hf2InC", "space_group": "P6_3/mmc", "share_of_atoms": 0.8, "formation_energy_eV_per_atom": -0.819, "structure_is_from": "the Materials Project"}, {"formula": "In", "share_of_atoms": 0.2}], "energy_above_that_mixture_meV_per_atom": 34}, "notes_on_the_results": {"notes": ["Through its 3 C, Hf shares edges with 3 Hf, and corners with 9 Hf (Hf–C–Hf 94 to 180°). That count leaves out In.", "The formation energy is relative to hcp Hf, tetragonal In and graphite.", "No lower state came from starting with parallel spins."]}, "run_times": {"relaxation_and_ground_state": ["The learned potential PET-MAD, first guess at the structure, which DFT may not use (5 atoms): 9 s on 4 vCPUs (AMD EPYC).", "r²SCAN single point, 5 runs (5 atoms): from 4 s (98 k-points, spin-polarised) to 8 s (432 k-points, spin-polarised, light settings) on 4 vCPUs (AMD EPYC), summing to 29 s.", "r²SCAN relaxation (5 atoms, 432 k-points, 5 steps): 14 s on 4 vCPUs (AMD EPYC).", "r²SCAN single point with band energies (5 atoms, 432 k-points, bands at 267 k-points): 13 s on 4 vCPUs (AMD EPYC).", "r²SCAN single point with density of states (5 atoms, 196 k-points, 1,568-point k-mesh for the density of states): 11 s on 4 vCPUs (AMD EPYC).", "r²SCAN+SOC single point with density of states (5 atoms, 196 k-points, 1,568-point k-mesh for the density of states): 12 s on 16 vCPUs (AMD EPYC).", "Together these used 8.3 vCPU-minutes."]}}